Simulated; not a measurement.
{"material": "amorphous SiO₂/largely crystalline HfO₂ with an oxide layer of 50% Ho and 50% Tl", "family": "dipole layers between amorphous silica and largely crystalline hafnia", "design": {"dopant": "Ho", "codopant": "Tl", "share": 50}, "added_cations_1e14_per_cm2": {"Ho": 3.63, "Tl": 3.63}, "method": "Learned potentials made this structure. NEP89 quenched the two films, and PET-MAD relaxed them, and then, with every mass set to 25 u, melted the middle of the stack at 5000 K, held it at 3200 K for 4.5 ps, cooled it to 1400 K in 9 ps and then to 100 K, and relaxed it. r²SCAN in our DFT code at 500 eV (PAW, Γ point, dipole correction) then relaxed it for up to 12 steps, towards 0.12 eV/Å. Atoms tagged 0 stayed where the potentials put them, and those tagged 2 moved as one body. The undoped stacks' and crystalline oxides' values were calculated beforehand in our DFT code, with the same PAW files. A threshold shift is the vacuum step of a blank, which is the same stack with a layer of HfO₂, less this stack's. The learned potential is poor for open 4f shells, so it melted Y in place of Ho, and only the DFT relaxation tells the two apart. There Ho is trivalent, with its 4f electrons held in the core, so their levels are left out of the gap.", "check_against_measurements": "This method missed its check: for six elements, differences between mean shifts were 0.32 V off, where 0.25 was allowed and predicting no change gives 0.44. That supports a large change's direction, and not its size. The other quantities are unchecked. No measured shift was compared for Ho. No measured shift was compared for Tl.", "limits": "There is no silicon channel, gate metal or fixed charge, and the layer was put at the interface by hand. The potentials have no explicit long-range electrostatics. PET-MAD's energies favour large dipoles more than r²SCAN's do, so it probably exaggerates differences between layers. The slab's free faces can set its gap. The melt's height is fixed by an assumed volume for each oxide, which the added thickness mostly repeats.", "note": "This is one small glass. Its step scatters from glass to glass by 0.6 to 1.2 V, depending on the layer, so only the mean of many is a prediction. A state's shares are as our DFT code divides it among the atoms, and another division would give other shares.", "caution": "Some of these results are doubtful; see the notes after them.", "zero_of_the_shifts": "The blank only adds HfO₂ to HfO₂, which should shift nothing, yet its vacuum step lies 0.26 ± 0.05 V from that of the stack with no layer, for an unknown cause. So the zero of these shifts is unsure by about that much, and those from the blank were mostly more negative than the measured ones.", "threshold_shift_of_all_cells_V": {"mean": -0.807, "standard_error": 0.076, "cells": 126, "mean_from_the_stack_with_no_layer": -0.536}, "r2SCAN": {"vacuum_step_hafnia_less_silica_eV": -0.657, "slab_gap_eV": 2.867, "highest_filled_state_shares": {"O": 0.71, "Si": 0.0, "Hf": 0.02, "Ho": 0.03, "Tl": 0.23}, "lowest_empty_state_shares": {"O": 0.35, "Si": 0.01, "Hf": 0.03, "Ho": 0.08, "Tl": 0.54}, "threshold_shift_V": -0.572, "largest_force_left_eV_per_angstrom": 1.549, "dopants": {"Ho": {"effective_coordination_number": 4.78, "oxygen_bond_angstrom": 2.209, "share_of_its_oxygens_on_Si": 0.07, "share_of_its_oxygens_on_Hf": 0.79}, "Tl": {"effective_coordination_number": 3.39, "oxygen_bond_angstrom": 2.645, "share_of_its_oxygens_on_Si": 0.29, "share_of_its_oxygens_on_Hf": 0.59}}, "Si_O_Si_bridges": 47, "oxygens_on_one_Si": 2, "O_O_bonds": 0}, "structure_from_the_learned_potentials": {"cell_angstrom": [10.5, 10.5, 29.0], "elements": "O Si O O Si Si O O O O O Si O Si O Si O O Si O O O O Si Si O Si O Si O Si O O O Si Si O O Si O O O Si O Si O Si Si Si O O O Si Si O O O Si O O O O O O O Si O O O O O O O O O Hf Hf O O O O O O O O Hf O O O O O O O Hf O O O O O O Hf Hf O O O O Hf O Hf Hf O O O Hf Hf O O O O Hf O O O Hf O Hf O O O Hf Hf Hf O Hf O Hf O Hf Hf Hf Hf O O Hf O Ho Tl Ho O O Ho O O Tl Ho O O O Tl Tl", "tags": "1000001100100110001011011011110010101011100100010011000011100010000010102122111222221221122212122111122111111221111212211121222222222211112211111111111111111111", "positions_angstrom": [[8.389, 9.513, 9.649], [5.124, 1.172, 6.243], [5.323, 3.706, 8.581], [8.865, 1.651, 5.946], [7.66, 2.62, 6.465], [10.136, 1.412, 6.916], [7.267, 2.106, 12.508], [3.578, 0.609, 10.329], [8.237, 4.099, 6.212], [4.528, 6.225, 8.587], [10.325, 9.19, 11.915], [8.641, 9.618, 8.073], [7.549, 8.554, 5.221], [3.305, 1.17, 11.824], [2.867, 2.74, 11.899], [0.167, 6.698, 8.607], [8.772, 8.165, 7.371], [3.753, 8.69, 9.048], [2.894, 9.974, 9.386], [9.89, 0.076, 7.794], [0.941, 3.396, 10.05], [4.782, 1.086, 12.517], [0.75, 8.021, 7.811], [9.742, 7.689, 11.544], [0.882, 10.229, 11.246], [2.434, 0.303, 8.107], [7.267, 8.864, 10.632], [8.114, 7.827, 11.549], [2.11, 3.892, 11.007], [3.275, 4.499, 10.043], [5.025, 7.752, 8.631], [9.002, 6.321, 5.402], [6.056, 1.817, 10.294], [10.246, 2.674, 7.944], [8.835, 2.622, 12.19], [6.013, 2.256, 8.778], [9.801, 1.934, 13.246], [3.163, 4.462, 7.183], [10.323, 2.326, 9.629], [1.361, 4.758, 12.187], [6.679, 10.07, 11.542], [3.552, 1.296, 5.862], [1.809, 5.321, 6.881], [1.978, 0.334, 12.353], [9.44, 5.14, 6.431], [1.423, 5.681, 8.434], [2.34, 0.419, 6.497], [10.36, 5.025, 12.922], [8.935, 7.883, 5.762], [7.305, 10.165, 7.348], [1.725, 9.282, 10.253], [9.047, 4.272, 12.295], [4.047, 4.688, 8.575], [1.264, 8.144, 6.262], [5.156, 1.198, 7.881], [0.493, 4.634, 6.161], [6.154, 8.04, 9.788], [6.226, 1.121, 11.734], [8.981, 2.468, 10.531], [9.471, 5.82, 7.908], [0.996, 1.225, 6.091], [10.416, 8.448, 5.358], [10.136, 6.636, 12.707], [2.024, 6.709, 6.015], [6.22, 2.295, 5.753], [6.49, 9.203, 6.3], [7.465, 2.416, 8.069], [5.609, 8.139, 7.155], [10.267, 7.109, 10.114], [2.268, 9.375, 5.974], [0.376, 0.905, 10.25], [5.518, 10.246, 5.565], [4.48, 5.093, 23.729], [2.813, 6.292, 18.68], [6.964, 10.342, 21.961], [8.439, 3.342, 23.348], [9.489, 6.926, 19.658], [5.505, 7.114, 17.995], [0.293, 6.942, 18.06], [1.714, 3.339, 21.962], [4.482, 8.591, 23.726], [6.962, 3.343, 21.966], [9.687, 3.351, 21.761], [4.482, 1.592, 23.726], [8.099, 7.04, 17.951], [5.85, 5.093, 22.256], [4.44, 10.344, 21.769], [7.47, 1.958, 16.322], [3.745, 2.137, 15.172], [1.715, 6.839, 21.965], [2.04, 1.587, 23.776], [9.734, 1.594, 23.714], [0.41, 10.224, 18.056], [0.601, 5.09, 22.248], [10.488, 4.56, 14.453], [7.294, 8.593, 23.777], [2.039, 5.087, 23.778], [0.401, 1.573, 19.968], [5.664, 8.576, 20.166], [5.68, 1.535, 20.11], [1.64, 1.534, 18.343], [0.604, 8.588, 22.245], [4.436, 6.844, 21.77], [5.341, 5.108, 20.046], [8.403, 1.515, 19.707], [9.989, 3.828, 17.981], [6.934, 1.353, 18.214], [1.886, 5.085, 16.369], [6.959, 8.626, 18.566], [0.605, 1.588, 22.245], [7.295, 1.591, 23.776], [7.502, 4.763, 16.274], [0.886, 2.159, 16.374], [9.572, 10.317, 19.596], [4.452, 3.184, 19.345], [2.04, 8.59, 23.776], [2.494, 3.484, 18.576], [6.964, 6.842, 21.966], [1.717, 10.34, 21.959], [1.242, 5.024, 18.264], [8.179, 5.334, 19.82], [3.164, 8.658, 19.727], [9.733, 5.094, 23.722], [9.044, 3.48, 19.744], [9.735, 8.591, 23.717], [8.44, 6.84, 23.349], [4.435, 3.348, 21.771], [9.687, 6.843, 21.76], [7.293, 5.092, 23.779], [3.185, 3.338, 23.355], [8.441, 10.341, 23.346], [5.852, 1.592, 22.254], [9.69, 10.343, 21.76], [3.187, 10.338, 23.352], [8.353, 8.614, 20.022], [6.841, 5.317, 18.111], [2.876, 10.462, 17.96], [4.364, 6.947, 19.72], [3.186, 6.838, 23.355], [5.853, 8.593, 22.254], [4.257, 10.432, 19.583], [8.187, 10.152, 17.999], [0.274, 5.125, 20.124], [1.731, 8.612, 18.274], [0.396, 8.575, 20.104], [3.719, 6.255, 16.487], [5.216, 5.165, 12.697], [2.15, 3.476, 14.948], [5.017, 2.085, 17.751], [4.211, 4.901, 14.752], [5.472, 3.206, 15.916], [5.654, 10.134, 18.095], [7.212, 3.392, 18.694], [0.04, 0.131, 15.109], [9.178, 3.307, 15.981], [3.154, 1.579, 19.847], [2.53, 8.089, 16.557], [4.948, 4.6, 17.544], [9.56, 7.12, 15.863], [4.144, 10.239, 15.719]]}, "structure_after_r2SCAN": {"cell_angstrom": [10.5, 10.5, 29.0], "elements": "O Si O O Si Si O O O O O Si O Si O Si O O Si O O O O Si Si O Si O Si O Si O O O Si Si O O Si O O O Si O Si O Si Si Si O O O Si Si O O O Si O O O O O O O Si O O O O O O O O O Hf Hf O O O O O O O O Hf O O O O O O O Hf O O O O O O Hf Hf O O O O Hf O Hf Hf O O O Hf Hf O O O O Hf O O O Hf O Hf O O O Hf Hf Hf O Hf O Hf O Hf Hf Hf Hf O O Hf O Ho Tl Ho O O Ho O O Tl Ho O O O Tl Tl", "tags": "1000001100100110001011011011110010101011100100010011000011100010000010102122111222221221122212122111122111111221111212211121222222222211112211111111111111111111", "positions_angstrom": [[8.395, 9.514, 9.645], [5.124, 1.172, 6.243], [5.323, 3.706, 8.581], [8.865, 1.651, 5.946], [7.66, 2.62, 6.465], [10.136, 1.412, 6.916], [7.487, 1.927, 12.465], [3.621, 0.633, 10.294], [8.237, 4.099, 6.212], [4.528, 6.225, 8.587], [10.337, 9.147, 11.951], [8.641, 9.618, 8.073], [7.549, 8.554, 5.221], [3.361, 1.177, 11.798], [2.948, 2.757, 11.888], [0.167, 6.698, 8.607], [8.772, 8.165, 7.371], [3.753, 8.69, 9.048], [2.858, 9.972, 9.426], [9.89, 0.076, 7.794], [1.114, 3.287, 9.943], [4.844, 1.085, 12.483], [0.75, 8.021, 7.811], [9.762, 7.679, 11.542], [0.779, 10.389, 11.363], [2.434, 0.303, 8.107], [7.281, 8.842, 10.613], [8.121, 7.795, 11.523], [2.21, 3.85, 10.93], [3.354, 4.517, 10.03], [5.025, 7.752, 8.631], [9.002, 6.321, 5.402], [6.129, 1.816, 10.291], [10.246, 2.674, 7.944], [9.06, 2.332, 12.053], [6.013, 2.256, 8.778], [10.149, 1.178, 12.466], [3.163, 4.462, 7.183], [10.385, 2.334, 9.576], [1.465, 4.873, 11.939], [6.658, 10.014, 11.527], [3.552, 1.296, 5.862], [1.809, 5.321, 6.881], [2.054, 0.38, 12.368], [9.44, 5.14, 6.431], [1.423, 5.681, 8.434], [2.34, 0.419, 6.497], [10.612, 4.984, 12.883], [8.935, 7.883, 5.762], [7.305, 10.165, 7.348], [1.7, 9.394, 10.37], [9.382, 3.874, 12.675], [4.047, 4.688, 8.575], [1.264, 8.144, 6.262], [5.156, 1.198, 7.881], [0.493, 4.634, 6.161], [6.171, 8.022, 9.764], [6.3, 1.089, 11.724], [9.039, 2.662, 10.405], [9.471, 5.82, 7.908], [0.996, 1.225, 6.091], [10.416, 8.448, 5.358], [10.075, 6.519, 12.636], [2.024, 6.709, 6.015], [6.22, 2.295, 5.753], [6.49, 9.203, 6.3], [7.465, 2.416, 8.069], [5.609, 8.139, 7.155], [10.261, 7.111, 10.099], [2.268, 9.375, 5.974], [0.344, 0.871, 10.092], [5.518, 10.246, 5.565], [5.496, 5.913, 23.433], [3.834, 7.085, 18.401], [7.98, 11.162, 21.665], [9.455, 4.162, 23.052], [10.476, 7.718, 19.369], [6.489, 7.937, 17.698], [1.281, 7.733, 17.771], [2.73, 4.159, 21.666], [5.498, 9.411, 23.429], [7.977, 4.163, 21.67], [10.702, 4.17, 21.465], [5.498, 2.412, 23.43], [9.087, 7.832, 17.663], [6.865, 5.913, 21.96], [5.455, 11.164, 21.472], [8.276, 2.663, 15.942], [4.702, 2.956, 14.91], [2.73, 7.658, 21.668], [3.056, 2.407, 23.48], [10.75, 2.414, 23.418], [1.391, 11.021, 17.806], [1.616, 5.909, 21.951], [11.174, 4.751, 14.378], [8.31, 9.413, 23.481], [3.055, 5.906, 23.481], [1.353, 2.419, 19.693], [6.681, 9.387, 19.865], [6.691, 2.389, 19.803], [2.639, 2.314, 18.09], [1.62, 9.408, 21.949], [5.451, 7.664, 21.474], [6.396, 5.909, 19.74], [9.362, 2.318, 19.424], [11.147, 4.536, 17.736], [7.889, 2.152, 17.932], [2.849, 5.876, 16.066], [7.954, 9.434, 18.253], [1.62, 2.408, 21.948], [8.31, 2.411, 23.48], [8.343, 5.687, 15.943], [1.996, 2.798, 16.186], [10.544, 11.128, 19.323], [5.389, 4.004, 19.099], [3.056, 9.41, 23.48], [3.5, 4.284, 18.3], [7.979, 7.662, 21.67], [2.732, 11.159, 21.663], [2.27, 5.836, 17.992], [9.202, 6.081, 19.508], [4.177, 9.45, 19.448], [10.748, 5.914, 23.426], [10.142, 4.244, 19.456], [10.75, 9.41, 23.421], [9.456, 7.66, 23.053], [5.45, 4.167, 21.475], [10.703, 7.663, 21.464], [8.308, 5.912, 23.483], [4.201, 4.158, 23.059], [9.456, 11.16, 23.05], [6.867, 2.411, 21.958], [10.706, 11.162, 21.464], [4.202, 11.158, 23.056], [9.345, 9.426, 19.71], [7.804, 6.143, 17.85], [3.874, 11.247, 17.711], [5.372, 7.768, 19.429], [4.202, 7.658, 23.059], [6.868, 9.412, 21.958], [5.249, 11.237, 19.315], [9.181, 10.974, 17.673], [1.294, 5.945, 19.833], [2.736, 9.408, 18.005], [1.387, 9.372, 19.809], [4.707, 7.041, 16.2], [5.899, 5.508, 12.313], [2.972, 4.126, 14.831], [6.006, 2.946, 17.508], [5.225, 5.729, 14.508], [6.371, 4.036, 15.647], [6.641, 10.95, 17.826], [8.524, 4.185, 18.073], [0.463, 0.854, 15.213], [9.804, 4.162, 16.079], [4.146, 2.378, 19.608], [3.499, 8.852, 16.295], [5.915, 5.421, 17.288], [10.638, 7.706, 15.529], [5.187, 11.05, 15.459]]}, "notes_on_the_results": {"known_limit": "Where our DFT code holds a lanthanide's 4f shell in the core, it uses pslibrary's PAW files with an added f projector. That projector was set by agreement with VASP, so a repeat in VASP isn't wholly independent. "}, "run_times": ["melt and quench of 2 cells with the learned potential PET-MAD, 64 runs (160 atoms): 2,707 to 10,926 s each on 4 vCPUs (AMD EPYC, Intel Xeon).", "r²SCAN relaxation in our DFT code, 126 runs (160 atoms): 123 to 1,698 s each on 16 vCPUs (AMD EPYC, Intel Xeon).", "HSE06 single point in our DFT code, 4 runs (160 atoms): 469 to 783 s each on 16 vCPUs (AMD EPYC, Intel Xeon)."]}